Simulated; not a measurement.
{"formula": "BiMnO4", "space_group": "I4_1/amd", "property": "band gap", "method": {"name": "HSE06, without phonons or spin–orbit coupling", "program": "dft", "known_error": "In our tests on 44 magnetic insulators of 3d metals, HSE06 missed the measured gap, mostly an edge of absorption, by 0.7 eV on average, and was usually too wide."}, "notes": ["Those differ slightly, which adds to the error of any difference between the runs, and can by itself fail a check.", "Spin–orbit coupling, which is left out, may narrow or close this gap.", "In our tests on 266 insulators with bismuth, it took 0.45 eV off the gap in the median, and up to 1.7.", "HSE06 can hold up moments and open a false gap in a compound that is really a metal, as many with one d electron or a mixed valence are.", "HSE06 with spin–orbit coupling isn't set up here for magnets.", "The remaining notes are on the crystal's structure and ground state.", "r²SCAN+U can choose the wrong magnetic order, or give one to a crystal that really has none."], "caution": "The crystal's structure or ground state is in some doubt; see the notes after the results.", "structure": {"origin_choice": 2, "cell": {"a": 7.245, "c": 6.39}, "sites": [["Bi", "4a", 0, 0.75, 0.125], ["Mn", "4b", 0, 0.25, 0.375], ["O", "16h", 0, 0.0726, 0.2011]], "relaxed_in": "r²SCAN+U (U = 1.7 eV on Mn)", "starting_structure": "a calculated one, made by putting other elements into a structure from the Materials Project or the Crystallography Open Database and relaxing it with the learned potential PET-OMat"}, "values": {"band_gap_eV": 0.67, "gap_type": "direct", "valence_top_at": "Γ", "conduction_bottom_at": "Γ", "least_direct_gap_eV": 0.67, "band_gap_with_spin_orbit_eV": null, "sizes_of_the_largest_moments_within_atomic_spheres_μB": {"Mn": 1.63}}, "ground_state": {"method": "r²SCAN+U", "program": "dft", "energy_above_hull_meV_per_atom": 174, "band_gap_eV": 0.0, "band_gap_with_spin_orbit_eV": 0.0, "magnetic_order": "ferromagnetic", "kind_of_order_is_decided_in_this_method": false}, "notes_on_the_results": {"notes": ["Both edges belong to the majority spin.", "The structure was relaxed as a metal's, since r²SCAN+U leaves it no gap.", "The remaining notes are on the crystal's structure and ground state.", "The magnetic order is undecided, since the lowest states are too close to rank with confidence.", "The gap depends on the order: in r²SCAN+U and on the same k-points, another state, with opposed spins and no net moment, has a gap of 0.41 eV.", "The crystal comes out as a metal with its U, which suits insulators: a U favours moments, and an order of charges or orbitals that would open a gap can be missed."]}, "run_times": {"this_property": ["HSE06 single point with band energies, 2 runs (12 atoms, 5×5×5 k-mesh, spin-polarised): 62 s (bands at 3 k-points) and 66 s (bands at 5 k-points) on 16 vCPUs (AMD EPYC).", "PBEsol+U single point, 4 runs (12 atoms, 3×3×3 k-mesh, spin-polarised): 6 to 10 s each on 4 vCPUs (AMD EPYC), summing to 34 s.", "PBEsol+U search for the lowest filling of the orbitals (12 atoms, 3×3×3 k-mesh, spin-polarised, light settings): 6 s on 4 vCPUs (AMD EPYC).", "HSE06 single point with band energies (12 atoms, 5×5×5 k-mesh, bands at 5 k-points, spin-polarised): 2.9 min on 16 vCPUs (AMD EPYC).", "Together these used 82 vCPU-minutes."]}}